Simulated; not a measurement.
{"series": "Dopants on 3.12% of the Mo sites of 2H-MoSe₂ (5.0×10²⁰ cm⁻³)", "what_changes": "the dopant", "about": "These values are gathered from the members' own records, and the series may have further members that aren't given here. A pair of members is compared in the methods that have both. The methods disagree on it if two put it in opposite orders, each by more than any stated margin, and it's otherwise too close to tell if one is within that margin. Signs are counted likewise. A percentage is null where the mean size is within the margin. Agreement between methods doesn't show that they're right.", "quantities": [{"quantity": "free electrons for each dopant, with holes negative", "methods_and_checks": ["Plane-wave PAW calculations in VASP 6.6.1 (our patched build) of ordered supercells with the undoped lattice, on r²SCAN's structures (with rVV10 in a layered host), with no spin–orbit coupling. Our own script unfolds their bands onto the host's."], "members": [{"member": "V", "note": "In TASK it mixes so much with the band that its mass is rough.", "r²SCAN": -1.0, "TASK": -1.0, "LAK": -1.0}, {"member": "Nb", "r²SCAN": -1.0, "TASK": -1.0, "LAK": -1.0}, {"member": "Ta", "r²SCAN": -1.0, "TASK": -1.0, "LAK": -1.0}, {"member": "Re", "note": "In TASK and LAK it has a moment. In TASK its carriers are neither clearly free nor clearly bound. In TASK and LAK a band edge isn't well defined. In r²SCAN and LAK it mixes so much with the band that its mass is rough.", "r²SCAN": 1.0, "LAK": 1.0}], "agreement": {"margin": 0.15, "all methods": {"on_each_member's_sign": {"agree": 4, "disagree": 0}, "on_each_pair's_order": {"agree": 3, "disagree": 0, "too_close_to_tell": 3}}, "LAK against r²SCAN": {"on_each_member's_sign": {"agree": 4, "disagree": 0}, "on_each_pair's_order": {"agree": 3, "disagree": 0, "too_close_to_tell": 3}, "mean_difference": 0.0, "mean_absolute_difference_as_percent_of_the_mean_size": 0.0, "mean_absolute_difference_in_changes_between_members_as_percent_of_their_mean_size": 0.0}, "TASK against r²SCAN": {"on_each_member's_sign": {"agree": 3, "disagree": 0}, "on_each_pair's_order": {"agree": 0, "disagree": 0, "too_close_to_tell": 3}, "mean_difference": 0.0, "mean_absolute_difference_as_percent_of_the_mean_size": 0.0, "mean_absolute_difference_in_changes_between_members_as_percent_of_their_mean_size": null}}}, {"quantity": "the change in the gap between the host's band edges, at the undoped lattice, in eV", "methods_and_checks": ["Plane-wave PAW calculations in VASP 6.6.1 (our patched build) of ordered supercells with the undoped lattice, on r²SCAN's structures (with rVV10 in a layered host), with no spin–orbit coupling. Our own script unfolds their bands onto the host's. None of these functionals has the carriers' dynamical screening, which narrows a real doped crystal's gap, and only the hybrid has part of their exchange. The gap's narrowing by carriers missed our check: for Si in β-Ga₂O₃ and Zn in GaAs, HSE06 gave only about 12% of that inferred from measurements, and the meta-GGAs about 5%. For 11 isovalent dopants in tetrahedral hosts and In₂O₃, HSE06's change of gap, with the lattice free, always had the measured sign, and a median error of 0.02 eV, or 18% (15 to 34% in the meta-GGAs). It missed our check on the differences between one host's dopants. The array's shape matters. For 147 dopants in two shapes of cell, scaled to one concentration, r²SCAN's change of gap differed by a median of 0.012 eV (28% of it), and for one in ten by over 0.04 eV, or more than its own size. The edges are the host's own, at Γ and at 0.54 of the way from Γ to K, and each is the mean of any states that the dopant splits, at one k-point of the cell. Its own states, a split-off one or another valley may lie further into the gap."], "members": [{"member": "V", "note": "In TASK it mixes so much with the band that its mass is rough.", "r²SCAN": -0.033, "TASK": -0.046, "LAK": -0.04}, {"member": "Nb", "r²SCAN": -0.026, "TASK": -0.036, "LAK": -0.031}, {"member": "Ta", "r²SCAN": -0.025, "TASK": -0.037, "LAK": -0.03}, {"member": "Re", "note": "In TASK and LAK it has a moment. In TASK its carriers are neither clearly free nor clearly bound. In TASK and LAK a band edge isn't well defined. In r²SCAN and LAK it mixes so much with the band that its mass is rough.", "r²SCAN": -0.021}], "agreement": {"margin": 0.01, "all methods": {"on_each_member's_sign": {"agree": 3, "disagree": 0}, "on_each_pair's_order": {"agree": 0, "disagree": 0, "too_close_to_tell": 3}}, "TASK against r²SCAN": {"on_each_member's_sign": {"agree": 3, "disagree": 0}, "on_each_pair's_order": {"agree": 0, "disagree": 0, "too_close_to_tell": 3}, "mean_difference": -0.0117, "mean_absolute_difference_as_percent_of_the_mean_size": 41.7, "mean_absolute_difference_in_changes_between_members_as_percent_of_their_mean_size": null}, "LAK against r²SCAN": {"on_each_member's_sign": {"agree": 3, "disagree": 0}, "on_each_pair's_order": {"agree": 0, "disagree": 0, "too_close_to_tell": 3}, "mean_difference": -0.00567, "mean_absolute_difference_as_percent_of_the_mean_size": 20.2, "mean_absolute_difference_in_changes_between_members_as_percent_of_their_mean_size": null}}}, {"quantity": "the change in the gap once the lattice is free, in eV", "methods_and_checks": ["Plane-wave PAW calculations in VASP 6.6.1 (our patched build) of ordered supercells with the undoped lattice, on r²SCAN's structures (with rVV10 in a layered host), with no spin–orbit coupling. Our own script unfolds their bands onto the host's. None of these functionals has the carriers' dynamical screening, which narrows a real doped crystal's gap, and only the hybrid has part of their exchange. The gap's narrowing by carriers missed our check: for Si in β-Ga₂O₃ and Zn in GaAs, HSE06 gave only about 12% of that inferred from measurements, and the meta-GGAs about 5%. For 11 isovalent dopants in tetrahedral hosts and In₂O₃, HSE06's change of gap, with the lattice free, always had the measured sign, and a median error of 0.02 eV, or 18% (15 to 34% in the meta-GGAs). It missed our check on the differences between one host's dopants. The array's shape matters. For 147 dopants in two shapes of cell, scaled to one concentration, r²SCAN's change of gap differed by a median of 0.012 eV (28% of it), and for one in ten by over 0.04 eV, or more than its own size. The edges are the host's own, at Γ and at 0.54 of the way from Γ to K, and each is the mean of any states that the dopant splits, at one k-point of the cell. Its own states, a split-off one or another valley may lie further into the gap. To that is added the undoped host's change of gap, in r²SCAN+rVV10, under the strain that would free the doped cell."], "members": [{"member": "V", "note": "In TASK it mixes so much with the band that its mass is rough.", "r²SCAN": -0.067, "TASK": -0.08, "LAK": -0.073}, {"member": "Nb", "r²SCAN": -0.061, "TASK": -0.071, "LAK": -0.065}, {"member": "Ta", "r²SCAN": -0.059, "TASK": -0.071, "LAK": -0.065}, {"member": "Re", "note": "In TASK and LAK it has a moment. In TASK its carriers are neither clearly free nor clearly bound. In TASK and LAK a band edge isn't well defined. In r²SCAN and LAK it mixes so much with the band that its mass is rough.", "r²SCAN": -0.026}], "agreement": {"margin": 0.01, "all methods": {"on_each_member's_sign": {"agree": 3, "disagree": 0}, "on_each_pair's_order": {"agree": 0, "disagree": 0, "too_close_to_tell": 3}}, "TASK against r²SCAN": {"on_each_member's_sign": {"agree": 3, "disagree": 0}, "on_each_pair's_order": {"agree": 0, "disagree": 0, "too_close_to_tell": 3}, "mean_difference": -0.0117, "mean_absolute_difference_as_percent_of_the_mean_size": 18.7, "mean_absolute_difference_in_changes_between_members_as_percent_of_their_mean_size": null}, "LAK against r²SCAN": {"on_each_member's_sign": {"agree": 3, "disagree": 0}, "on_each_pair's_order": {"agree": 0, "disagree": 0, "too_close_to_tell": 3}, "mean_difference": -0.00533, "mean_absolute_difference_as_percent_of_the_mean_size": 8.6, "mean_absolute_difference_in_changes_between_members_as_percent_of_their_mean_size": null}}}, {"quantity": "the Fermi level's depth into the valence band, in eV", "methods_and_checks": ["Plane-wave PAW calculations in VASP 6.6.1 (our patched build) of ordered supercells with the undoped lattice, on r²SCAN's structures (with rVV10 in a layered host), with no spin–orbit coupling. Our own script unfolds their bands onto the host's. The rise of the absorption edge, or of the Fermi level over the valence edge, missed our check: for 10 donors in oxides and GaN, HSE06's was always above the measured one, by a median of 0.24 eV, or 82%, and the meta-GGAs' by 0.23 to 0.29 eV. It had the right order in 39 of the 41 pairs of one lab's samples that differ by over 0.05 eV. Between two shapes of cell, for 120 donors and acceptors in r²SCAN, the dopant's effect on the Fermi level differed by a median of 0.006 eV (2% of its depth), and for one in ten by over 0.04 eV (9%). Its effect on the mass differed by under 4% of the mass for nine in ten. "], "members": [{"member": "V", "note": "In TASK it mixes so much with the band that its mass is rough.", "r²SCAN": 0.202, "TASK": 0.208, "LAK": 0.204}, {"member": "Nb", "r²SCAN": 0.213, "TASK": 0.222, "LAK": 0.216}, {"member": "Ta", "r²SCAN": 0.209, "TASK": 0.217, "LAK": 0.212}], "agreement": {"margin": 0.03, "all methods": {"on_each_member's_sign": {"agree": 3, "disagree": 0}, "on_each_pair's_order": {"agree": 0, "disagree": 0, "too_close_to_tell": 3}}, "TASK against r²SCAN": {"on_each_member's_sign": {"agree": 3, "disagree": 0}, "on_each_pair's_order": {"agree": 0, "disagree": 0, "too_close_to_tell": 3}, "mean_difference": 0.00767, "mean_absolute_difference_as_percent_of_the_mean_size": 3.7, "mean_absolute_difference_in_changes_between_members_as_percent_of_their_mean_size": null}, "LAK against r²SCAN": {"on_each_member's_sign": {"agree": 3, "disagree": 0}, "on_each_pair's_order": {"agree": 0, "disagree": 0, "too_close_to_tell": 3}, "mean_difference": 0.00267, "mean_absolute_difference_as_percent_of_the_mean_size": 1.3, "mean_absolute_difference_in_changes_between_members_as_percent_of_their_mean_size": null}}}, {"quantity": "the holes' optical mass, in free electron masses", "methods_and_checks": ["Plane-wave PAW calculations in VASP 6.6.1 (our patched build) of ordered supercells with the undoped lattice, on r²SCAN's structures (with rVV10 in a layered host), with no spin–orbit coupling. Our own script unfolds their bands onto the host's. The masses missed our check against measured plasma energies: for 10 pairs of host and dopant, HSE06's median error was 32%, and the meta-GGAs' 19 to 34%. In HSE06, Mo in In₂O₃ got no mass, and counts as a miss. P in Ge was within 1%, Sn in In₂O₃ about 10% too light, C in GaAs 45% too heavy, and Nb in SrTiO₃ 65% too light. Two labs' masses for Al in ZnO themselves differ by a factor of 1.8. Between two shapes of cell, for 120 donors and acceptors in r²SCAN, the dopant's effect on the Fermi level differed by a median of 0.006 eV (2% of its depth), and for one in ten by over 0.04 eV (9%). Its effect on the mass differed by under 4% of the mass for nine in ten."], "members": [{"member": "V", "note": "In TASK it mixes so much with the band that its mass is rough.", "r²SCAN": 1.01, "TASK": 0.962, "LAK": 1.0}, {"member": "Nb", "r²SCAN": 0.994, "TASK": 0.945, "LAK": 0.986}, {"member": "Ta", "r²SCAN": 0.993, "TASK": 0.944, "LAK": 0.985}], "agreement": {"margin": 0.08, "all methods": {"on_each_member's_sign": {"agree": 3, "disagree": 0}, "on_each_pair's_order": {"agree": 0, "disagree": 0, "too_close_to_tell": 3}}, "TASK against r²SCAN": {"on_each_member's_sign": {"agree": 3, "disagree": 0}, "on_each_pair's_order": {"agree": 0, "disagree": 0, "too_close_to_tell": 3}, "mean_difference": -0.0487, "mean_absolute_difference_as_percent_of_the_mean_size": 4.9, "mean_absolute_difference_in_changes_between_members_as_percent_of_their_mean_size": null}, "LAK against r²SCAN": {"on_each_member's_sign": {"agree": 3, "disagree": 0}, "on_each_pair's_order": {"agree": 0, "disagree": 0, "too_close_to_tell": 3}, "mean_difference": -0.00867, "mean_absolute_difference_as_percent_of_the_mean_size": 0.9, "mean_absolute_difference_in_changes_between_members_as_percent_of_their_mean_size": null}}}, {"quantity": "the holes' optical mass over that of the undoped host's rigid bands with as many, less one, in %", "methods_and_checks": ["Plane-wave PAW calculations in VASP 6.6.1 (our patched build) of ordered supercells with the undoped lattice, on r²SCAN's structures (with rVV10 in a layered host), with no spin–orbit coupling. Our own script unfolds their bands onto the host's. Between two shapes of cell, for 120 donors and acceptors in r²SCAN, the dopant's effect on the Fermi level differed by a median of 0.006 eV (2% of its depth), and for one in ten by over 0.04 eV (9%). Its effect on the mass differed by under 4% of the mass for nine in ten."], "members": [{"member": "V", "note": "In TASK it mixes so much with the band that its mass is rough.", "r²SCAN": 5.0, "TASK": 6.0, "LAK": 6.0}, {"member": "Nb", "r²SCAN": 4.0, "TASK": 4.0, "LAK": 4.0}, {"member": "Ta", "r²SCAN": 4.0, "TASK": 4.0, "LAK": 4.0}], "agreement": {"margin": 8.0, "all methods": {"on_each_member's_sign": {"agree": 0, "disagree": 0, "too_close_to_tell": 3}, "on_each_pair's_order": {"agree": 0, "disagree": 0, "too_close_to_tell": 3}}, "TASK against r²SCAN": {"on_each_member's_sign": {"agree": 0, "disagree": 0, "too_close_to_tell": 3}, "on_each_pair's_order": {"agree": 0, "disagree": 0, "too_close_to_tell": 3}, "mean_difference": 0.333, "mean_absolute_difference_as_percent_of_the_mean_size": null, "mean_absolute_difference_in_changes_between_members_as_percent_of_their_mean_size": null}, "LAK against r²SCAN": {"on_each_member's_sign": {"agree": 0, "disagree": 0, "too_close_to_tell": 3}, "on_each_pair's_order": {"agree": 0, "disagree": 0, "too_close_to_tell": 3}, "mean_difference": 0.333, "mean_absolute_difference_as_percent_of_the_mean_size": null, "mean_absolute_difference_in_changes_between_members_as_percent_of_their_mean_size": null}}}, {"quantity": "the lattice's mean linear strain over the dopants' density, in Å³", "methods_and_checks": ["r²SCAN+rVV10 in VASP 6.6.1 (our patched build): the stress of an ordered supercell, relaxed at the undoped lattice, over the host's stiffness. Against measured lattices, for 17 dopants in Si, Ge, diamond, GaAs, GaSb and two oxides, the median error in the strain over the dopants' density was 0.25 Å³, or 9%, with every sign right, which passed our check. In those oxides, Nb's in SrTiO₃ was 1% too large, and Sn's in In₂O₃ 37% too small. It has no layered host. "], "members": [{"member": "V", "note": "In TASK it mixes so much with the band that its mass is rough.", "r²SCAN+rVV10": -2.54}, {"member": "Nb", "r²SCAN+rVV10": -0.61}, {"member": "Ta", "r²SCAN+rVV10": -0.62}, {"member": "Re", "note": "In TASK and LAK it has a moment. In TASK its carriers are neither clearly free nor clearly bound. In TASK and LAK a band edge isn't well defined. In r²SCAN and LAK it mixes so much with the band that its mass is rough.", "r²SCAN+rVV10": -1.65}]}, {"quantity": "the strain across c over the dopants' density, in Å³", "methods_and_checks": ["r²SCAN+rVV10 in VASP 6.6.1 (our patched build): the stress of an ordered supercell, relaxed at the undoped lattice, over the host's stiffness. Against measured lattices, for 17 dopants in Si, Ge, diamond, GaAs, GaSb and two oxides, the median error in the strain over the dopants' density was 0.25 Å³, or 9%, with every sign right, which passed our check. In those oxides, Nb's in SrTiO₃ was 1% too large, and Sn's in In₂O₃ 37% too small. It has no layered host. "], "members": [{"member": "V", "note": "In TASK it mixes so much with the band that its mass is rough.", "r²SCAN+rVV10": 2.44}, {"member": "Nb", "r²SCAN+rVV10": 5.09}, {"member": "Ta", "r²SCAN+rVV10": 4.99}, {"member": "Re", "note": "In TASK and LAK it has a moment. In TASK its carriers are neither clearly free nor clearly bound. In TASK and LAK a band edge isn't well defined. In r²SCAN and LAK it mixes so much with the band that its mass is rough.", "r²SCAN+rVV10": -1.18}]}, {"quantity": "the strain along c over the dopants' density, in Å³", "methods_and_checks": ["r²SCAN+rVV10 in VASP 6.6.1 (our patched build): the stress of an ordered supercell, relaxed at the undoped lattice, over the host's stiffness. Against measured lattices, for 17 dopants in Si, Ge, diamond, GaAs, GaSb and two oxides, the median error in the strain over the dopants' density was 0.25 Å³, or 9%, with every sign right, which passed our check. In those oxides, Nb's in SrTiO₃ was 1% too large, and Sn's in In₂O₃ 37% too small. It has no layered host. "], "members": [{"member": "V", "note": "In TASK it mixes so much with the band that its mass is rough.", "r²SCAN+rVV10": -12.51}, {"member": "Nb", "r²SCAN+rVV10": -12.02}, {"member": "Ta", "r²SCAN+rVV10": -11.85}, {"member": "Re", "note": "In TASK and LAK it has a moment. In TASK its carriers are neither clearly free nor clearly bound. In TASK and LAK a band edge isn't well defined. In r²SCAN and LAK it mixes so much with the band that its mass is rough.", "r²SCAN+rVV10": -2.58}]}]}